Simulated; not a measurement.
{"formula": "EuMnO3", "space_group": "Pnma", "property": "a calculation that gave no result", "of": {"calculation": "a metal's optical spectrum", "settings": {"wavelength": 633, "thickness": 10, "windows": true}}, "method": {"name": "a metal's optical spectrum, for the crystal as relaxed in r²SCAN+U (U = 1.7 eV on Mn)", "program": "dft"}, "notes": ["The remaining notes are on the crystal's structure and ground state.", "r²SCAN can make the volume of a compound of divalent Eu 5% too small. It also binds trivalent Eu too weakly, by about 0.6 eV for each Eu atom beyond its usual error, in our test against measurement.", "r²SCAN+U can choose the wrong magnetic order, or give one to a crystal that really has none."], "caution": "The crystal's structure or ground state is in some doubt; see the notes after the results.", "structure": {"cell": {"a": 5.463, "b": 7.689, "c": 5.417}, "sites": [["Eu", "4c", 0.037, 0.25, 0.4944], ["Mn", "4a", 0, 0, 0], ["O", "4c", 0.4858, 0.25, 0.5696], ["O", "8d", 0.2091, 0.5359, 0.71]], "relaxed_in": "r²SCAN+U (U = 1.7 eV on Mn)", "starting_structure": "a measured one from the Crystallography Open Database"}, "ground_state": {"method": "r²SCAN+U", "program": "dft", "energy_above_hull_meV_per_atom": 0, "magnetic_order": "ferromagnetic"}, "notes_on_the_results": {"notes": ["It was stopped before it finished.", "The remaining notes are on the crystal's structure and ground state.", "Its cell's a ends 7% shorter than in the measured structure from which it began, which is beyond the usual error.", "Its Eu has a moment of about 6 μB, which marks it as trivalent, or nearly so. The real trivalent ion has no moment in its ground state, since its orbital moment, which is left out here, cancels its spin. r²SCAN+U also puts its one empty majority-spin 4f level at or just above the Fermi level, which closes any real gap or makes it far too narrow.", "r²SCAN puts europium's filled 4f states too high, which often closes a gap, and then makes its magnetic order unreliable. In that functional the crystal's electrons nearly fill whole bands, so the real one may well be a semiconductor."]}, "run_times": {"this_calculation": ["r²SCAN+U single point with independent-particle optics, unfinished (20 atoms, 392 k-points, 143 empty bands, spin-polarised): 5.0 h on 16 vCPUs (AMD EPYC)."]}}